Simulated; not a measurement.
{"formula": "CaMg3Pt", "space_group": "P2_1/m", "property": "relaxed structure and formation energy", "method": {"name": "r²SCAN", "program": "our DFT code", "known_error": "On alloys and other crystals with few anions or none in our tests, it missed measured formation enthalpies by 0.05 eV per atom and volumes by 1.5% on average. Its competing phases and elements may have used any of our builds. Put on one zero, their energies agreed within 0.13 meV per atom in nine of ten, but about one magnetic run in fifty ended in another state."}, "notes": ["A learned potential took the relaxation's first steps, and DFT finished it. No distortion of lower symmetry was looked for, except any that an order of spins or orbitals brings, so the crystal may be unstable against one.", "The values with spin–orbit coupling rest on a further run, with no atom moved. All the others leave it out. In our tests on six compounds, our DFT code and VASP differed by 0.01 eV per atom on average in the coupling's effect on the formation energy.", "The hull is built from a list of measured and predicted phases of these elements, in the same method. Most of those were relaxed by a learned potential and then loosely by DFT, which in a few left the potential's cell as it was.", "In our tests the cohesive energies of 22 transition metals missed by 0.4 eV per atom on average, and a compound carries its elements' errors in proportion.", "The states at the Fermi level are averaged over about 0.1 eV.", "A label such as Mg1 counts that element's sites, in the structure's order.", "The formation energy is relative to fcc Ca, hcp Mg and fcc Pt.", "Our list of phases has no other structure of this formula, so none was compared."], "values": {"formation_energy_eV_per_atom": -0.486, "energy_above_hull_meV_per_atom": 70, "cohesive_energy_eV_per_atom": 3.06, "band_gap_eV": 0.0, "states_at_fermi_level_per_eV_per_atom": 0.44, "unenhanced_sommerfeld_coefficient_mJ_per_K2_per_mol_of_atoms": 1.04, "density_g_per_cm3": 4.45, "volume_Å3_per_atom": 23.0, "magnetic_order": "none", "formation_energy_with_spin_orbit_eV_per_atom": -0.469, "band_gap_with_spin_orbit_eV": 0.0, "states_at_fermi_level_with_spin_orbit_per_eV_per_atom": 0.45, "dimensions_of_bonding": 3, "is_polar": false, "nearest_neighbours_Å": {"Mg–Pt": 2.66, "Ca–Pt": 2.94}, "neighbours": {"Ca": "4 Pt (1 at 2.94, 1 at 3.03 and 2 at 3.25 Å), 10 Mg at 3.32 to 3.68 Å and 2 Ca at 3.68 Å", "Mg1": "1 Pt at 2.66 Å, 8 Mg at 3.16 to 3.52 Å and 4 Ca (2 at 3.53, 1 at 3.62 and 1 at 3.68 Å)", "Mg2": "2 Pt at 2.70 and 2.72 Å, 6 Mg at 2.98 to 3.34 Å and 3 Ca (1 at 3.32, 1 at 3.38 and 1 at 3.54 Å)", "Pt": "5 Mg (1 at 2.66, 2 at 2.70 and 2 at 2.72 Å) and 4 Ca (1 at 2.94, 1 at 3.03 and 2 at 3.25 Å)"}, "shortest_distances_of_other_pairs_Å": {"Pt–Pt": 3.46}, "lowest_mixture_of_other_formulas": [{"formula": "CaMg2Pt", "space_group": "Pnma", "share_of_atoms": 0.533, "formation_energy_eV_per_atom": -0.683, "structure_is_by_analogy": true}, {"formula": "Mg3Pt", "space_group": "P6_3cm", "share_of_atoms": 0.267, "formation_energy_eV_per_atom": -0.62, "structure_is_from": "the Materials Project"}, {"formula": "CaMg2", "space_group": "P6_3/mmc", "share_of_atoms": 0.2, "formation_energy_eV_per_atom": -0.131, "structure_is_from": "the Materials Project"}], "energy_above_that_mixture_meV_per_atom": 70}, "structure": {"cell": {"a": 5.637, "b": 5.966, "c": 7.27, "beta": 109.82}, "sites": [["Ca", "2e", 0.0938, 0.25, 0.3938], ["Mg", "2e", 0.0333, 0.25, 0.8825], ["Mg", "4f", 0.489, 0.5005, 0.21], ["Pt", "2e", 0.6643, 0.25, 0.5377]], "relaxed_in": "r²SCAN", "before_relaxation": {"source": "a calculated one from the Alexandria database", "space_group": "P2_1/m", "cell": {"a": 5.681, "b": 5.978, "c": 7.318, "beta": 110.07}, "sites": [["Ca", "2e", 0.0951, 0.25, 0.3931], ["Mg", "2e", 0.0401, 0.25, 0.8836], ["Mg", "4f", 0.488, 0.5006, 0.2099], ["Pt", "2e", 0.6694, 0.25, 0.5393]]}}, "notes_on_the_results": {"notes": ["No moments survive from a start with parallel spins."]}, "run_times": {"relaxation_and_ground_state": ["The learned potential PET-MAD, first guess at the structure, which DFT may not use (10 atoms): 10 s on 4 vCPUs (AMD EPYC).", "Our DFT code, r²SCAN single point, 2 runs (10 atoms): 9 s (150 k-points, light settings) and 13 s (48 k-points, spin-polarised) on 4 vCPUs (AMD EPYC).", "Our DFT code, r²SCAN single point, 2 runs (10 atoms): 9 s (150 k-points, spin-polarised, light settings) and 12 s (392 k-points) on 16 vCPUs.", "Our DFT code, r²SCAN relaxation, 2 runs (10 atoms): 10 s (160 k-points, 5 steps) and 14 s (392 k-points, 4 steps) on 16 vCPUs (AMD EPYC).", "Our DFT code, r²SCAN single point with band energies (10 atoms, 192 k-points, bands at 303 k-points): 25 s on 16 vCPUs (Intel Xeon).", "Our DFT code, r²SCAN single point with density of states (10 atoms, 80 k-points, 640-point k-mesh for the density of states): 9 s on 16 vCPUs (AMD EPYC).", "Our DFT code, r²SCAN+SOC single point with density of states (10 atoms, 80 k-points, 640-point k-mesh for the density of states): 35 s on 16 vCPUs (Intel Xeon).", "Together these used 33 vCPU-minutes."]}}